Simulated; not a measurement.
{"formula": "Ba2GaGeN", "space_group": "P2_1/m", "property": "electric field gradients and quadrupole couplings", "method": {"name": "r²SCAN+rVV10", "program": "dft", "known_error": "In our tests on 74 crystals, 83 quadrupole couplings of various elements lay typically 10% from the measured ones, and within 25% four times in five, though small ones can be far off."}, "notes": ["The gradients are for atoms at rest. Vzz is the tensor's principal value of largest size. A coupling is the size of eQVzz/h, for the isotope's tabulated quadrupole moment Q (Stone, IAEA, INDC(NDS)-0833, 2021). A site's number counts its element's sites in the structure's order."], "caution": "The crystal's structure or ground state is in some doubt; see the notes after the results.", "values": {"sites": {"Ba1": {"Vzz_1e21_V_per_m2": 5.98, "asymmetry": 0.1, "isotope": "137Ba", "quadrupole_coupling_size_MHz": 34.1, "highest_NQR_line_MHz": 17.1}, "Ba2": {"Vzz_1e21_V_per_m2": -4.13, "asymmetry": 0.63, "isotope": "137Ba", "quadrupole_coupling_size_MHz": 23.6, "highest_NQR_line_MHz": 12.6}, "Ga": {"Vzz_1e21_V_per_m2": 15.3, "asymmetry": 0.57, "Vzz_axis": "along c", "isotope": "69Ga", "quadrupole_coupling_size_MHz": 63.2, "highest_NQR_line_MHz": 33.3}, "Ge": {"Vzz_1e21_V_per_m2": 4.42, "asymmetry": 0.33, "isotope": "73Ge", "quadrupole_coupling_size_MHz": 21.0, "highest_NQR_line_MHz": 3.46}, "N": {"Vzz_1e21_V_per_m2": -2.6, "asymmetry": 0.52, "isotope": "14N", "quadrupole_coupling_size_MHz": 1.28, "highest_NQR_line_MHz": 1.13}}}, "structure": {"cell": {"a": 7.246, "b": 4.183, "c": 9.266, "beta": 108.85}, "sites": [["Ba", "2e", 0.1887, 0.25, 0.3819], ["Ba", "2e", 0.2033, 0.25, 0.961], ["Ga", "2e", 0.5398, 0.25, 0.754], ["Ge", "2e", 0.6574, 0.25, 0.2969], ["N", "2e", 0.8146, 0.25, 0.828]], "relaxed_in": "r²SCAN+rVV10", "starting_structure": "a measured one from the Crystallography Open Database"}, "ground_state": {"method": "r²SCAN+rVV10", "program": "dft", "energy_above_hull_meV_per_atom": 0, "magnetic_order": "none"}, "notes_on_the_results": {"notes": ["By Löwdin's projections, Ga's p orbital along the axis of Vzz holds 0.58 electrons, and the two across it 0.67 each on average. These counts move charge from anions to cations, so they compare only between sites with like neighbours, and to about 0.03 electron. So small an imbalance says little about the gradient.", "The remaining notes are on the crystal's structure and ground state.", "In r²SCAN+rVV10, a gap as narrow as this crystal's is often half the real one, or less."]}, "run_times": {"this_property": ["r²SCAN+rVV10 single point with electric field gradients (10 atoms, 144 k-points): 13 s on 4 vCPUs (AMD EPYC).", "r²SCAN+rVV10 single point (10 atoms, 144 k-points): 33 s on 4 vCPUs (Intel Xeon).", "Together these used 3.1 vCPU-minutes."]}}